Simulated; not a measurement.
{"formula": "NaGd(C4H4O6)(C8H4O4)·2H2O", "space_group": "C222_1", "property": "a calculation that gave no result", "of": {"calculation": "the peeling of one layer"}, "method": {"name": "the peeling of one layer, for the crystal as relaxed in r²SCAN+rVV10", "program": "The DFT code for the ground state"}, "notes": ["The remaining notes are on the crystal's structure and ground state.", "The gap in r²SCAN+rVV10 is typically 20 to 30% too narrow, by our tests.", "r²SCAN+rVV10 can choose the wrong magnetic order, or give one to a crystal that really has none."], "caution": "Some of these results are doubtful; see the notes after them.", "structure": {"cell": {"a": 6.807, "b": 30.394, "c": 7.455}, "sites": [["Na", "4b", 0, 0.1405, 0.25], ["Gd", "4b", 0, 0.6949, 0.25], ["H", "8c", 0.1192, 0.104, 0.5963], ["H", "8c", 0.1121, 0.3488, 0.3784], ["H", "8c", 0.1083, 0.0992, 0.9116], ["H", "8c", 0.2225, 0.2899, 0.2281], ["H", "8c", 0.1858, 0.0502, 0.2387], ["H", "8c", 0.1858, 0.0316, 0.7648], ["C", "4b", 0, 0.4144, 0.25], ["C", "4b", 0, 0.4634, 0.25], ["C", "4b", 0, 0.5548, 0.25], ["C", "4b", 0, 0.6036, 0.25], ["C", "8c", 0.0915, 0.2857, 0.3114], ["C", "8c", 0.106, 0.2425, 0.4129], ["C", "8c", 0.1773, 0.4865, 0.2581], ["C", "8c", 0.1778, 0.468, 0.7434], ["O", "8c", 0.0093, 0.1009, 0.5149], ["O", "8c", 0.0403, 0.2416, 0.5693], ["O", "8c", 0.0789, 0.3202, 0.4394], ["O", "8c", 0.1596, 0.3942, 0.2816], ["O", "8c", 0.1616, 0.3755, 0.7506], ["O", "8c", 0.1795, 0.2098, 0.3331]], "relaxed_in": "r²SCAN+rVV10", "starting_structure": "a measured one from the Crystallography Open Database"}, "ground_state": {"method": "r²SCAN+rVV10", "program": "dft", "energy_above_hull_meV_per_atom": 136, "magnetic_order": "ferromagnetic", "kind_of_order_is_decided_in_this_method": false}, "notes_on_the_results": {"notes": ["Those differ slightly, which adds to the error of any difference between the runs, and can by itself fail a check.", "One of the crystal's layers was to be taken out into vacuum, but the free layer's band gap or moments differ so much from the crystal's that its magnetic electrons may have settled in another state, so the two energies aren't compared.", "The remaining notes are on the crystal's structure and ground state.", "The magnetic order is undecided, since the lowest states are too close to rank with confidence."]}, "run_times": {"this_calculation": ["r²SCAN+rVV10 single point, 2 runs (76 atoms, spin-polarised): 43 s (24 k-points) and 70 s (12 k-points, cell with vacuum) on 16 vCPUs (AMD EPYC).", "r²SCAN+rVV10 single point (76 atoms, 12 k-points, spin-polarised, cell with vacuum): 17 min on 16 vCPUs (AMD EPYC).", "Together these used 5.0 vCPU-hours."]}}